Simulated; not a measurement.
{"formula": "Mg2Pb", "space_group": "Fm-3m", "property": "relaxed structure and ground state", "method": {"name": "r²SCAN", "program": "ABINIT 10.8.3", "in_general": "The crystal is relaxed with density functional theory in ABINIT, a plane-wave PAW code, using r²SCAN, a meta-GGA functional, with spin. DFT starts from a learned potential's guess (PET-MAD or PET-OMat) where that lies near the starting structure, and from the starting structure too where the guess goes far. A few collinear magnetic orders are tried wherever a moment survives, and the relaxation keeps the starting symmetry unless such an order lowers it. All this is at 0 K, for perfectly ordered crystals, without zero-point energy, spin–orbit coupling, a Hubbard U or long-range dispersion forces. ABINIT's PAW files are the JTH set, which was made with PBE.", "caveats": ["Spin–orbit coupling, which is left out, may narrow or close this gap. In our tests on 186 insulators with lead, pooled over methods from PBE and r²SCAN to hybrids and G₀W₀, it took 0.3 eV off the gap in the median, and up to 1.4."]}, "structure": {"cell": {"a": 6.833}, "sites": [["Mg", "8c", 0.25, 0.25, 0.25], ["Pb", "4a", 0, 0, 0]], "relaxed_in": "r²SCAN", "starting_structure": "a measured one from the Crystallography Open Database", "before_relaxation": {"space_group": "Fm-3m", "cell": {"a": 6.815}, "sites": [["Mg", "8c", 0.25, 0.25, 0.25], ["Pb", "4a", 0, 0, 0]]}}, "values": {"volume_Å3_per_atom": 26.59, "density_g_per_cm3": 5.33, "formation_energy_eV_per_atom": -0.162, "band_gap_eV": 0.27, "least_direct_gap_eV": 0.64, "magnetic_order": "none"}, "measured": ["Measured at an unlisted temperature: a = 6.815 Å (Fässler and Kronseder, Zeitschrift für Kristallographie - New Crystal Structures 214, 438, 1999; COD 8101623). The relaxed volume is 0.8% larger."], "notes_on_the_results": {"notes": ["Relaxed Mg₂Pb: space group Fm-3m, 3 atoms in the primitive cell, 26.59 Å³ per atom, 5.33 g/cm³", "Neighbours: Mg has 4 Pb at 2.96 Å and 6 Mg at 3.42 Å. Pb has 8 Mg at 2.96 Å [cube].", "Formation energy: −0.162 eV per atom, from hcp Mg (space group P6_3/mmc) and fcc Pb (space group Fm-3m).", "Magnetism: no moments survive from a start with parallel spins.", "Band gap (r²SCAN): 0.27 eV, indirect, from Γ to X. The least direct gap is 0.64 eV, at Γ. Spin–orbit coupling, which is left out, may narrow or close this gap. In our tests on 186 insulators with lead, pooled over methods from PBE and r²SCAN to hybrids and G₀W₀, it took 0.3 eV off the gap in the median, and up to 1.4."]}, "run_times": {"this_calculation": ["ABINIT, r²SCAN single point, 2 runs (3 atoms): 33 s (6×6×6 k-mesh) and 40 s (4×4×4 k-mesh, spin-polarised, light settings) on 16 vCPUs (AMD EPYC).", "The learned potential PET-OMat, finite-difference Hessian to precondition DFT's relaxation (3 atoms): 8 s on 4 vCPUs (AMD EPYC).", "ABINIT, r²SCAN relaxation (3 atoms, 5×5×5 k-mesh, 3 steps): 88 s on 16 vCPUs (AMD EPYC).", "ABINIT, r²SCAN single point with band energies (3 atoms, 6×6×6 k-mesh, bands at 126 k-points): 69 s on 16 vCPUs (AMD EPYC).", "Together these used 62 vCPU-minutes."]}}